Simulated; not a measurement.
{"film": "hydrogenated amorphous silicon carbonitride (SiCN:H) with 21% H", "guest": "Ta", "method": "Plane-wave PAW DFT in our DFT code, at Γ, in fixed periodic cells with one added atom of the guest. Many starts were proposed by a learned potential, and r²SCAN found every structure here, with a cutoff of 330 eV, coarse grids and a held total spin. Energies are single points at those structures, with a free spin and the program's search for lower electronic states, in r²SCAN, r²SCAN+rVV10 and PBEsol at 570 eV, and in HSE06 and DD-PBE0 at 510 eV. (The cutoffs are smooth, and the program's warnings quote their upper ends, 10% higher.) Another method may prefer another site, spin or path than r²SCAN's. DD-PBE0 is PBE0 with 1/ε∞ of exact exchange, here 0.23. A full shell with a wide gap was tested for a magnetic state only in r²SCAN. There is no spin–orbit coupling, and no thermal or zero-point term. A cell's highest filled and lowest empty Kohn–Sham levels are given where they lie at the guest, shifted for its images, which can put them outside the gap.", "cells": "The film is modelled by 5 periodic cells, with no surface, which were chosen from 12 for a low energy and a wide gap. Each was built from chosen groups, with no dangling bond, by Wooten, Winer and Weaire's bond switching on our own rough springs, at a chosen 2.35 g/cm³, so its chemistry is assumed, and a deposited film has more defects. The learned potential PET-MAD-S 1.6 then relaxed each, with or without a brief anneal, and kept whichever of 60 or more local disturbances lowered it, and r²SCAN+rVV10 relaxed it to zero stress. This record uses 2 of them. Once relaxed, the first has one twofold N.", "check_against_measurements": "We found no measured energy of solution or charge level to check these against. Ten ions' bonds in silica, two silicate glasses and As₂Se₃ were a mean of 3.7% from those in X-ray absorption, and mostly too long, which missed our mark of 3%. The measured ions have compensating charges nearby, which these lack, and six are in a glass of another composition.", "known_errors": "Cells scatter by a median 0.14 eV, and in 10 trials another seed's first search moved the stablest energy by a mean of 0.15 eV (each about 6% of a typical one), and at worst by 0.65 eV. In cells four times as large, 9 energies at charge +1 moved by a mean of 0.02 eV (about 1%), 16 at +2 by 0.10 eV (2%), and 10 at higher charges by 0.25 eV (5%), and at worst by 0.53 eV. About a tenth of charged sites have a potential that is centred away from the guest, and can be further off. VASP's r²SCAN, at the same structures, differed from 21 energies of solution by a mean of 0.04 eV (1.5%). A search twice as hard found a site over 0.1 eV lower for 16 of 81 charges, and ended that much higher for 3. Real films have rarer and deeper sites, and other defects, than a few small cells do, and their density may differ.", "film_alone": {"atoms_in_a_cell": {"Si": 46, "N": 32, "C": 26, "H": 28}, "density_g_per_cm3": 2.51, "r²SCAN_permittivity_at_Γ_as_a_median_of_three_cells": {"static": 7.48, "optical": 4.29}, "gap_at_Γ_eV": {"r²SCAN": 3.16, "r²SCAN+rVV10": 3.14, "PBEsol": 2.68, "HSE06": 3.91, "DD-PBE0": 4.5}, "flaws_summed_over_these_cells": {"N with 2 bonds": 1, "C with 5 bonds": 1, "Si with 5 bonds": 1, "N with 4 bonds": 1}}, "definitions": "An energy of solution is that of moving one atom from its own crystal (bcc Ta, relaxed in each semilocal method on a dense mesh), or from the vacuum, to the lowest site found in a cell. Any electrons go to or from the middle of that method's gap. A real contact sets another Fermi level, and each eV higher adds the charge × 1 eV, so a negative energy needn't mean that the metal dissolves. A charge is the whole cell's, and needn't be the guest's oxidation state. Its images are corrected by Kumagai and Oba's scheme. Charges from 0 to +4 were tried. A learned potential relaxed over 100 starts in a cell, in its voids and its bonds, and at each charge r²SCAN relaxed the lowest few and some others. The guest replaces no atom, so a slow reaction with the film could end lower. A charge has values only if r²SCAN leaves no loose electron, hole or spin in the film in at least half of the cells, though the film's own bonds may take up or give a pair of electrons. A level under 0 or over the gap lies in a band. Two of the film's atoms count as bonded up to 0.33 Å over their covalent radii's sum, unless both are Si, Ge, B or P and they share two or more N, O or C neighbours. A bond is listed as broken or made only if their distance also changes by over 0.5 Å, and a metal's contacts with metals, Si or Ge aren't listed.", "stablest_charge_at_mid-gap": {"r²SCAN": "0", "PBEsol": "0", "HSE06": "0", "DD-PBE0": "0"}, "references'_moments_μB": {"the_free_atom": 3.0}, "mean_charge_levels_over_the_valence_edge_eV": {"r²SCAN": {"+4/+3": -1.01, "+3/+1": 0.4}, "r²SCAN+rVV10": {"+4/+3": -0.97, "+3/+1": 0.4, "+1/0": 0.9}, "PBEsol": {"+4/+3": -1.0, "+3/+1": 0.29, "+1/0": 0.85}, "HSE06": {"+4/+3": -0.54, "+3/+1": 0.98, "+1/0": 1.41}, "DD-PBE0": {"+4/+3": -0.24, "+3/+1": 1.26, "+1/0": 1.72}}, "methods_agree_on": {"the_stablest_charge": true, "the_sign_from_its_crystal": true, "the_sign_from_the_free_atom": true}, "by_charge": {"+1": {"mean_from_its_crystal_eV": {"r²SCAN": -0.7, "r²SCAN+rVV10": -0.81, "PBEsol": -0.46}, "mean_from_the_free_atom_eV": {"r²SCAN": -8.62, "r²SCAN+rVV10": -9.12, "PBEsol": -9.4, "HSE06": -8.18, "DD-PBE0": -8.22}, "r²SCAN_lowest_sites": {"cell 1": {"charge_correction_in_that_eV": 0.17, "film's_bonds_changed": {"broken": {"Si–N": 4, "Si–C": 6, "C–H": 1}, "made": {"Si–N": 3, "Si–C": 4, "Si–Si": 2, "Si–H": 2}}, "cell's_moment_μB": 0, "highest_filled_level": {"over_the_film's_valence_edge_eV": -0.2, "share_on_the_guest": 0.03}, "lowest_empty_level": {"over_the_film's_valence_edge_eV": 2.1, "share_on_the_guest": 0.47}, "atoms_within_3.6_Å_of_the_guest_xyz": "H -1.55 -0.57 0.97; N 0.37 1.93 -0.36; N 0.46 -0.10 1.97; C -1.97 0.76 -0.60; C 1.85 -0.48 -1.11; N -0.63 -1.32 -1.71; N 0.54 -2.36 0.44; Si -1.16 2.34 -0.98; Si -1.07 -0.63 2.52; Si 0.78 -0.81 -2.60; Si -0.72 -2.78 -0.75; Si -2.51 -0.71 -1.57; Si 2.17 -2.18 -0.38; Si 1.53 2.91 0.38; Si 1.46 1.04 2.83; C -2.48 -2.42 -0.34; Si -2.68 -1.83 1.34"}, "cell 2": {"from_its_crystal_eV": 0.22, "charge_correction_in_that_eV": 0.21, "film's_bonds_changed": {"broken": {"Si–C": 2, "Si–N": 5, "C–H": 1}, "made": {"Si–N": 2, "Si–Si": 1, "Si–C": 1, "C–H": 1}}, "neighbours_Å": "N 2.07, N 2.12, C 2.20, N 2.28, Si 2.62", "cell's_moment_μB": 0, "lowest_empty_level": {"over_the_film's_valence_edge_eV": 1.62, "share_on_the_guest": 0.53}, "atoms_within_3.6_Å_of_the_guest_xyz": "N 0.51 -1.01 -1.73; N -0.56 1.28 -1.59; C -0.48 1.67 1.35; N -0.08 -1.72 1.50; H 0.47 1.50 1.90; Si 2.46 0.86 -0.27; Si 0.03 0.28 -2.88; H -2.52 -0.89 -1.28; H 2.33 2.30 0.03; Si 0.83 -3.16 0.85; C -3.30 -0.12 -1.30; Si 1.10 -2.66 -2.08; H -2.95 0.73 -1.86"}}}, "+2": {"mean_from_its_crystal_eV": {"r²SCAN": 0.78, "r²SCAN+rVV10": 0.69, "PBEsol": 0.91}, "mean_from_the_free_atom_eV": {"r²SCAN": -7.14, "r²SCAN+rVV10": -7.62, "PBEsol": -8.02, "HSE06": -7.05, "DD-PBE0": -7.06}, "r²SCAN_lowest_sites": {"cell 1": {"charge_correction_in_that_eV": 0.7, "film's_bonds_changed": {"broken": {"Si–N": 6, "Si–C": 5, "Si–H": 1}, "made": {"Si–N": 4, "Si–C": 3, "Si–Si": 2, "C–H": 1}}, "neighbours_Å": "N 1.95, N 2.09, N 2.13, N 2.27, C 2.37, N 2.47", "cell's_moment_μB": 1.0, "guest's_Hirshfeld_moment_μB": 0.64, "highest_filled_level": {"over_the_film's_valence_edge_eV": 0.79, "share_on_the_guest": 0.51}}, "cell 2": {"from_its_crystal_eV": 1.93, "film's_bonds_changed": {"broken": {"Si–N": 4, "Si–C": 2}, "made": {"Si–Si": 1, "Si–N": 1}}, "neighbours_Å": "N 1.94, N 2.00, N 2.06, C 2.23, N 2.41, N 2.52, N 2.62", "guest's_Bader_charge_e": 2.54, "cell's_moment_μB": 1.0, "guest's_Hirshfeld_moment_μB": 0.02, "atoms_within_3.6_Å_of_the_guest_xyz": "N 1.34 0.92 -1.05; N 0.99 -0.53 1.66; N -0.39 1.99 0.38; C -0.75 -2.09 0.21; N -2.04 0.20 1.27; N -1.31 -0.50 -2.09; N 1.76 -1.70 -0.92; H -1.46 1.85 -1.18; Si 0.11 -2.05 1.84; Si 0.96 2.58 -0.61; H -1.79 -1.33 -1.73; H 2.26 -1.74 -0.03; Si 2.20 -0.31 -1.92; Si -2.48 -1.50 0.56; Si -2.03 2.01 1.02; Si 0.41 -2.91 -1.07; Si 1.06 0.78 2.85; Si -1.28 0.33 2.96; H -3.32 -1.20 -0.62; Si -0.29 -1.24 -3.35"}}}, "+3": {"mean_from_its_crystal_eV": {"r²SCAN": 1.66, "r²SCAN+rVV10": 1.53, "PBEsol": 1.64}, "mean_from_the_free_atom_eV": {"r²SCAN": -6.26, "r²SCAN+rVV10": -6.78, "PBEsol": -7.29, "HSE06": -6.22, "DD-PBE0": -6.25}, "r²SCAN_lowest_sites": {"cell 1": {"charge_correction_in_that_eV": 1.73, "film's_bonds_changed": {"broken": {"Si–N": 6, "Si–C": 5, "Si–H": 1}, "made": {"Si–N": 4, "Si–C": 3, "Si–Si": 2, "C–H": 1}}, "cell's_moment_μB": 0, "lowest_empty_level": {"over_the_film's_valence_edge_eV": 0.89, "share_on_the_guest": 0.5}}, "cell 2": {"from_its_crystal_eV": 2.99, "charge_correction_in_that_eV": 1.74, "film's_bonds_changed": {"broken": {"Si–N": 1, "N–H": 1}, "made": {"Si–C": 1}}, "guest's_Bader_charge_e": 2.53, "cell's_moment_μB": 0, "lowest_empty_level": {"over_the_film's_valence_edge_eV": 0.86, "share_on_the_guest": 0.54}}}}, "+4": {"mean_from_its_crystal_eV": {"r²SCAN": 4.25, "r²SCAN+rVV10": 4.07, "PBEsol": 3.99}, "mean_from_the_free_atom_eV": {"r²SCAN": -3.67, "r²SCAN+rVV10": -4.23, "PBEsol": -4.94, "HSE06": -3.73, "DD-PBE0": -3.76}, "r²SCAN_lowest_sites": {"cell 1": {"charge_correction_in_that_eV": 3.01, "film's_bonds_changed": {"broken": {"Si–N": 3, "Si–H": 1, "Si–C": 2}, "made": {"Si–C": 2, "Si–N": 3}}, "neighbours_Å": "H 1.74, N 1.99, N 2.05, C 2.24, N 2.66, N 2.67", "guest's_Bader_charge_e": 2.18, "cell's_moment_μB": 1.0, "guest's_Hirshfeld_moment_μB": 0.76, "highest_filled_level": {"over_the_film's_valence_edge_eV": -0.59, "share_on_the_guest": 0.59}, "lowest_empty_level": {"over_the_film's_valence_edge_eV": 0.75, "share_on_the_guest": 0.45}}, "cell 2": {"from_its_crystal_eV": 5.38, "charge_correction_in_that_eV": 2.71, "film's_bonds_changed": {"broken": {"Si–N": 1, "N–H": 1}, "made": {"Si–C": 1}}, "neighbours_Å": "H 1.74, N 1.94, N 2.10, N 2.22, N 2.48, N 2.56, N 2.61", "guest's_Bader_charge_e": 2.54, "cell's_moment_μB": 1.0}}}}, "doubts": ["Some of these results are doubtful; see the notes after them."], "notes_on_the_results": {"doubts": ["No lower charge than the stablest was tried.", "At charge 0 in cell 1, the guest binds to or undoes a flaw of the cell's own (C with 5 bonds, N with 2 bonds), which may hold some of the charge, and may be rarer in a real film.", "At charge 0 in cell 2, in r²SCAN, r²SCAN+rVV10, PBEsol, HSE06 and DD-PBE0, much of the spin lies in the film, away from the guest.", "At charge +1 in cell 1, the guest binds to or undoes a flaw of the cell's own (C with 5 bonds, N with 2 bonds), which may hold some of the charge, and may be rarer in a real film.", "At charge +1 in cell 1, the film ends 1.11 eV lower in r²SCAN once the guest is taken out again, and that gain isn't counted.", "At charge +1 in cell 2, the guest binds to or undoes a flaw of the cell's own (N with 4 bonds, Si with 5 bonds), which may hold some of the charge, and may be rarer in a real film.", "At charge +2 in cell 1, the guest binds to or undoes a flaw of the cell's own (C with 5 bonds, N with 2 bonds), which may hold some of the charge, and may be rarer in a real film.", "At charge +2 in cell 1, the film ends 1.81 eV lower in r²SCAN once the guest is taken out again, and that gain isn't counted.", "At charge +2 in cell 2, in r²SCAN, r²SCAN+rVV10, PBEsol and HSE06, a hole lies in the film, or in a new bond between its anions.", "At charge +2 in cell 2, in DD-PBE0, much of the spin lies in the film, away from the guest.", "At charge +2 in cell 2, the guest binds to or undoes a flaw of the cell's own (Si with 5 bonds), which may hold some of the charge, and may be rarer in a real film.", "At charge +3 in cell 1, the guest binds to or undoes a flaw of the cell's own (C with 5 bonds, N with 2 bonds), which may hold some of the charge, and may be rarer in a real film.", "At charge +3 in cell 1, the film ends 1.81 eV lower in r²SCAN once the guest is taken out again, and that gain isn't counted.", "At charge +3, the cells' sites rank quite differently in PBEsol than in r²SCAN, so the mean there is probably too high, and its levels unsure.", "At charge +4 in cell 1, the guest binds to or undoes a flaw of the cell's own (N with 2 bonds), which may hold some of the charge, and may be rarer in a real film.", "At charge +4 in cell 2, in r²SCAN, r²SCAN+rVV10, PBEsol, HSE06 and DD-PBE0, a hole lies in the film, or in a new bond between its anions."]}, "run_times": ["the guest's starting places, by geometry alone, 2 runs: 12 s each on 4 vCPUs (AMD EPYC 9755).", "relaxations with a learned potential, and not DFT, 20 runs (133 atoms): 3 to 30 s each on one shared H100.", "relaxations at each charge, in r²SCAN at the searches' cutoff, in our DFT code, 2 runs (133 atoms): 194 to 241 s each on one H100.", "single points in r²SCAN, then r²SCAN+rVV10, then PBEsol, with the search for lower states, in our DFT code, 12 runs (132 to 133 atoms): 62 to 314 s each on 8 vCPUs (AMD EPYC, AMD EPYC 9755).", "single points in HSE06, then DD-PBE0, with the search for lower states, in our DFT code, 2 runs (132 atoms): 12 s each on one H200.", "relaxations at each charge, in r²SCAN at the searches' cutoff, in our DFT code, 2 runs (133 atoms): 2,221 to 2,530 s each on 4 vCPUs (AMD EPYC 9755).", "relaxations of the film with the guest taken out, in r²SCAN at the searches' cutoff, in our DFT code, 2 runs (132 atoms): 499 to 751 s each on 4 vCPUs (AMD EPYC 9755).", "single points in r²SCAN, with the search for lower states, in our DFT code, 2 runs (132 atoms): 229 to 336 s each on 8 vCPUs (AMD EPYC 9755).", "single points in HSE06, then DD-PBE0, with the search for lower states, in our DFT code, 9 runs (133 atoms): 26 to 39 s each on one H100.", "single points in HSE06, then DD-PBE0, with the search for lower states, in our DFT code (133 atoms): 533 s on 16 vCPUs (Intel Xeon 6975P-C).", "the free atom in r²SCAN, in our DFT code (1 atoms): 185 s on 8 vCPUs (Intel Xeon).", "the free atom in r²SCAN+rVV10, in our DFT code (1 atoms): 312 s on 8 vCPUs (Intel Xeon).", "the free atom in PBEsol, in our DFT code (1 atoms): 91 s on 8 vCPUs (AMD EPYC).", "the free atom in HSE06, in our DFT code (1 atoms): 146 s on 8 vCPUs (AMD EPYC).", "the free atom in DD-PBE0, in our DFT code (1 atoms): 282 s on 8 vCPUs (Intel Xeon).", "the guest's own crystal, relaxed in r²SCAN, in our DFT code (1 atoms): 25 s on 8 vCPUs (Intel Xeon).", "the guest's own crystal, relaxed in r²SCAN+rVV10, in our DFT code (1 atoms): 25 s on 8 vCPUs (Intel Xeon).", "the guest's own crystal, relaxed in PBEsol, in our DFT code (1 atoms): 19 s on 8 vCPUs (AMD EPYC)."]}